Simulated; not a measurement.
{"material": "amorphous Sc₀.₇Zr₀.₃O₁.₆₅ on In₂AsP", "family": "amorphous insulators on silicon, germanium and other cubic channels", "design": {"channel": "In2AsP", "host": "Sc", "guest": "Zr", "share": 0.3, "nitrogen": 0}, "what": "one periodic stack of amorphous Sc₀.₇Zr₀.₃O₁.₆₅ and In₂AsP(001), with two interfaces", "formula": "In48Sc40Zr17As20O106P20", "method": "A stack is periodic, with two abrupt interfaces on In₂AsP(001), and has no native oxide, interlayer, hydrogen or fixed charge. Both of the channel's faces end in In. The insulator has just enough extra anions to take the electrons of the faces' cut bonds. The channel is an unstrained, ordered cell of eight atoms, and not a random alloy. The insulator was melted and quenched between the faces by the learned potential PET-MAD, with every mass set to 25 u, under restraints that keep the channel whole, its back bonds free of anions, the anions apart and the film unpolarised. Then r²SCAN relaxed it for up to about eight steps at one k-point, with the channel's inner planes held, and lined up the two sides by the potentials at their atoms. The insulator's edges are medians over 6 cells of the glass alone, which PET-MAD quenched and r²SCAN relaxed. They are from PBE0 with 1/ε∞ of exact exchange, in one snapshot of PET-MAD's zero-point and 300 K vibrations. The channel's edges are HSE06's at r²SCAN's lattice, with the valence edge raised as spin–orbit coupling raises r²SCAN's. The code is our DFT code, but for the channel's lattice and spin–orbit shift and the glass's ε∞, which are VASP's.", "check_against_measurements": {"summary": "This method failed its check, against internal photoemission from one group on 12 channels and photoemission from seven groups on silicon. Between channels, a change in the insulator's conduction edge over the channel's valence edge was 0.68 eV off (root mean square), where 0.5 was allowed and predicting no change gives 0.70. A change of insulator was 0.69 eV off for electrons, against 0.64, and 0.87 for holes, against 0.92. Without silica, both were about twice as far off as predicting no change. Against internal photoemission, the conduction edges of insulators other than silica lay 0.5 eV too low on silicon, on average, and 0.5 eV too high on germanium. Barriers for holes were 0.7 eV too high on average, and Al₂O₃'s and HfO₂'s on silicon 0.9 to 2.3 eV too high. Nine of the alloy channels weren't compared, SiGe among them. The channel's gap, which the barrier for electrons subtracts, is unchecked, as are the density, the permittivity and the bonds.", "properties": {}}, "caveats": ["The potential feels no long-range field, and it sets where the ions near the interface end up, and so the interface's dipole. Melting eight pairs again in r²SCAN moved their mean barriers by up to 0.7 eV, and the standard errors leave that out.", "A stack has a gap if r²SCAN gives it over 0.3 eV at its one k-point. The others are averaged in, and the mean is unsound if they are the majority.", "By our own rule, a cell is partly crystallised if its cations' strongest Bragg peak is over half a perfect crystal's. Glassy ones have 0.15 to 0.4 of it, and some lie between.", "The hybrid's gaps of these glasses can miss those of real films by about 2 eV either way. Silica's is 9.9 eV against a measured 8.9 (Afanas'ev and Stesmans, 2000)."], "this_stack": {"electron_barrier_ev": 2.675, "hole_barrier_ev": 2.405, "r2scan_gap_at_one_k_point_ev": 1.242}, "mean_of_all_stacks": {"electron_barrier_ev": 2.983, "hole_barrier_ev": 2.099, "percent_with_a_gap": 100.0}, "partly_crystallised": false, "strongest_bragg_peak_of_the_cations": 0.191, "mean_atom_of_the_channel_faces": {"bonds_to_insulator_anions": 2.375, "bonds_to_insulator_cations": 0.188, "bonds_along_the_face": 0.0, "share_with_under_four_bonds": 0.062}, "largest_force_left_ev_angstrom": 0.148, "quench_ps": 13.8, "structure_from_learned_potential": {"lattice_angstrom": [[12.012, 0.0, 0.0], [0.0, 12.012, 0.0], [0.0, 0.0, 32.227]], "sites_fractional": [["In", 0.9888, 0.9566, 0.4774], ["In", 0.2645, 0.3063, 0.4674], ["In", 0.9943, 0.5046, 0.4651], ["In", 0.246, 0.7313, 0.4658], ["In", 0.5319, 0.0288, 0.4826], ["In", 0.7442, 0.2429, 0.459], ["In", 0.5284, 0.5035, 0.471], ["In", 0.7429, 0.7795, 0.4626], ["P", 0.1201, 0.3849, 0.4178], ["As", 0.3717, 0.1302, 0.4305], ["P", 0.1262, 0.8691, 0.423], ["As", 0.3896, 0.6203, 0.4219], ["P", 0.6236, 0.3754, 0.418], ["As", 0.8839, 0.1072, 0.4235], ["P", 0.6131, 0.8994, 0.4208], ["As", 0.8716, 0.6383, 0.4207], ["In", 0.0014, 0.2448, 0.3747], ["In", 0.2482, 0.0045, 0.3764], ["In", 0.0073, 0.7516, 0.3726], ["In", 0.2508, 0.5057, 0.3729], ["In", 0.4967, 0.2452, 0.3749], ["In", 0.7477, 0.004, 0.3728], ["In", 0.5058, 0.7549, 0.3743], ["In", 0.7476, 0.5024, 0.3734], ["P", 0.125, 0.125, 0.3261], ["As", 0.375, 0.375, 0.3261], ["P", 0.125, 0.625, 0.3261], ["As", 0.375, 0.875, 0.3261], ["P", 0.625, 0.125, 0.3261], ["As", 0.875, 0.375, 0.3261], ["P", 0.625, 0.625, 0.3261], ["As", 0.875, 0.875, 0.3261], ["In", 0.004, 0.0, 0.2795], ["In", 0.246, 0.25, 0.2795], ["In", 0.004, 0.5, 0.2795], ["In", 0.246, 0.75, 0.2795], ["In", 0.504, 0.0, 0.2795], ["In", 0.746, 0.25, 0.2795], ["In", 0.504, 0.5, 0.2795], ["In", 0.746, 0.75, 0.2795], ["P", 0.125, 0.375, 0.2329], ["As", 0.375, 0.125, 0.2329], ["P", 0.125, 0.875, 0.2329], ["As", 0.375, 0.625, 0.2329], ["P", 0.625, 0.375, 0.2329], ["As", 0.875, 0.125, 0.2329], ["P", 0.625, 0.875, 0.2329], ["As", 0.875, 0.625, 0.2329], ["In", 0.004, 0.25, 0.1864], ["In", 0.246, 0.0, 0.1864], ["In", 0.004, 0.75, 0.1864], ["In", 0.246, 0.5, 0.1864], ["In", 0.504, 0.25, 0.1864], ["In", 0.746, 0.0, 0.1864], ["In", 0.504, 0.75, 0.1864], ["In", 0.746, 0.5, 0.1864], ["P", 0.125, 0.125, 0.1398], ["As", 0.375, 0.375, 0.1398], ["P", 0.125, 0.625, 0.1398], ["As", 0.375, 0.875, 0.1398], ["P", 0.625, 0.125, 0.1398], ["As", 0.875, 0.375, 0.1398], ["P", 0.625, 0.625, 0.1398], ["As", 0.875, 0.875, 0.1398], ["In", 0.0002, 0.0059, 0.0935], ["In", 0.2466, 0.2469, 0.0925], ["In", 0.9985, 0.5098, 0.0926], ["In", 0.2512, 0.7445, 0.092], ["In", 0.506, 0.0019, 0.0922], ["In", 0.7478, 0.2427, 0.092], ["In", 0.5028, 0.5061, 0.0915], ["In", 0.7462, 0.7483, 0.0924], ["P", 0.1288, 0.3866, 0.0496], ["As", 0.3676, 0.111, 0.0413], ["P", 0.1381, 0.8868, 0.0507], ["As", 0.3775, 0.6225, 0.0381], ["P", 0.6321, 0.3818, 0.0434], ["As", 0.8524, 0.0985, 0.0446], ["P", 0.6335, 0.8804, 0.0477], ["As", 0.8759, 0.634, 0.0406], ["In", 0.9923, 0.2454, 0.0234], ["In", 0.2742, 0.9473, 0.9879], ["In", 0.021, 0.7724, 0.0011], ["In", 0.2271, 0.5049, 0.9916], ["In", 0.4648, 0.287, 0.0124], ["In", 0.7456, 0.9221, 0.9785], ["In", 0.5188, 0.761, 0.9988], ["In", 0.7808, 0.4773, 0.994], ["Sc", 0.0834, 0.5987, 0.6522], ["O", 0.7239, 0.8511, 0.7789], ["Zr", 0.8718, 0.1904, 0.6053], ["Zr", 0.1286, 0.4164, 0.8739], ["O", 0.2368, 0.0651, 0.9334], ["Sc", 0.05, 0.0187, 0.9482], ["O", 0.4959, 0.4468, 0.6138], ["O", 0.0529, 0.0349, 0.6753], ["Zr", 0.2293, 0.9882, 0.5222], ["O", 0.8654, 0.8397, 0.7126], ["O", 0.9056, 0.0556, 0.7556], ["Sc", 0.952, 0.1645, 0.7078], ["O", 0.8372, 0.8964, 0.5015], ["O", 0.3201, 0.8315, 0.513], ["Sc", 0.6629, 0.2124, 0.8012], ["O", 0.7435, 0.0708, 0.5851], ["Sc", 0.908, 0.6204, 0.5788], ["Sc", 0.9003, 0.426, 0.6798], ["O", 0.968, 0.8532, 0.8231], ["O", 0.0923, 0.6341, 0.5874], ["O", 0.7177, 0.3895, 0.6645], ["Zr", 0.3504, 0.8869, 0.6453], ["O", 0.1608, 0.3433, 0.8171], ["O", 0.0643, 0.9667, 0.8886], ["Sc", 0.3622, 0.0999, 0.5914], ["O", 0.6698, 0.1255, 0.7474], ["O", 0.6345, 0.1614, 0.505], ["Sc", 0.2155, 0.0303, 0.7078], ["O", 0.3983, 0.3888, 0.493], ["O", 0.377, 0.6071, 0.8285], ["Sc", 0.6429, 0.5314, 0.7017], ["O", 0.5644, 0.4845, 0.537], ["Zr", 0.6209, 0.7495, 0.6428], ["Sc", 0.7056, 0.1094, 0.8959], ["O", 0.7247, 0.5067, 0.9339], ["Zr", 0.9312, 0.2913, 0.9238], ["O", 0.0986, 0.8784, 0.5282], ["O", 0.3735, 0.7674, 0.7566], ["O", 0.9667, 0.4052, 0.8788], ["O", 0.4706, 0.9667, 0.6089], ["O", 0.2616, 0.5746, 0.6579], ["O", 0.1112, 0.9093, 0.7436], ["Zr", 0.4384, 0.3073, 0.8492], ["O", 0.6652, 0.7673, 0.961], ["Sc", 0.768, 0.9735, 0.7345], ["O", 0.681, 0.0556, 0.9499], ["Sc", 0.2197, 0.0343, 0.87], ["O", 0.1078, 0.1418, 0.9917], ["Zr", 0.9215, 0.8704, 0.8852], ["O", 0.8561, 0.3662, 0.4802], ["O", 0.3106, 0.5202, 0.5691], ["O", 0.656, 0.0658, 0.8303], ["Sc", 0.1597, 0.7087, 0.9227], ["O", 0.2238, 0.856, 0.6849], ["Sc", 0.018, 0.8645, 0.6864], ["Sc", 0.0836, 0.2073, 0.5408], ["Sc", 0.3833, 0.604, 0.615], ["O", 0.5018, 0.6653, 0.9165], ["Sc", 0.1156, 0.0204, 0.6168], ["O", 0.1044, 0.0887, 0.4967], ["O", 0.0207, 0.7157, 0.8859], ["O", 0.4642, 0.7685, 0.6671], ["O", 0.233, 0.5375, 0.9236], ["Zr", 0.4921, 0.0775, 0.7365], ["O", 0.7403, 0.3571, 0.8246], ["O", 0.2112, 0.1299, 0.5664], ["O", 0.6376, 0.6544, 0.4873], ["O", 0.6058, 0.1871, 0.6368], ["Sc", 0.4678, 0.3096, 0.6496], ["Sc", 0.7961, 0.7067, 0.7465], ["Sc", 0.6746, 0.6606, 0.9103], ["O", 0.3185, 0.7544, 0.6028], ["Sc", 0.7836, 0.4405, 0.7706], ["Zr", 0.6757, 0.3992, 0.8822], ["O", 0.1419, 0.5559, 0.8358], ["O", 0.935, 0.2669, 0.6542], ["O", 0.8051, 0.9823, 0.8731], ["O", 0.4943, 0.2073, 0.7935], ["O", 0.2377, 0.5711, 0.747], ["Sc", 0.6663, 0.4432, 0.6086], ["O", 0.6603, 0.5907, 0.6404], ["O", 0.3412, 0.1639, 0.8529], ["O", 0.4568, 0.4304, 0.8031], ["O", 0.7972, 0.1002, 0.6765], ["Sc", 0.8511, 0.3954, 0.5385], ["O", 0.0827, 0.4524, 0.6857], ["O", 0.4108, 0.864, 0.9627], ["Sc", 0.666, 0.0297, 0.6445], ["O", 0.5041, 0.4312, 0.891], ["O", 0.7703, 0.5214, 0.5681], ["O", 0.5015, 0.9602, 0.7827], ["O", 0.5969, 0.903, 0.5301], ["O", 0.273, 0.0577, 0.648], ["Zr", 0.3786, 0.5637, 0.8917], ["Sc", 0.5579, 0.5988, 0.8147], ["Sc", 0.6984, 0.2453, 0.7001], ["O", 0.3086, 0.4154, 0.8638], ["O", 0.0717, 0.7042, 0.7], ["O", 0.4802, 0.4598, 0.7007], ["O", 0.5058, 0.2276, 0.705], ["O", 0.9728, 0.516, 0.5325], ["O", 0.6155, 0.9576, 0.7009], ["Sc", 0.3494, 0.7778, 0.8194], ["O", 0.9061, 0.3575, 0.9805], ["Sc", 0.6516, 0.6361, 0.5468], ["O", 0.401, 0.0298, 0.5323], ["Sc", 0.6218, 0.1845, 0.5684], ["Sc", 0.1534, 0.5132, 0.5425], ["O", 0.1092, 0.1729, 0.7357], ["Zr", 0.2078, 0.2056, 0.7815], ["O", 0.5842, 0.2413, 0.8691], ["Sc", 0.5118, 0.8304, 0.727], ["O", 0.7697, 0.2735, 0.9085], ["Sc", 0.0239, 0.9813, 0.7881], ["O", 0.3427, 0.9281, 0.8535], ["O", 0.1132, 0.6377, 0.9775], ["O", 0.4059, 0.9606, 0.7031], ["Sc", 0.4248, 0.4023, 0.5543], ["Sc", 0.7489, 0.902, 0.5571], ["O", 0.7384, 0.2995, 0.577], ["Sc", 0.479, 0.3522, 0.7469], ["O", 0.1219, 0.3039, 0.9225], ["O", 0.2503, 0.9376, 0.5847], ["O", 0.7075, 0.8777, 0.6214], ["O", 0.32, 0.1094, 0.752], ["O", 0.9448, 0.1315, 0.9288], ["O", 0.6624, 0.559, 0.8582], ["O", 0.1525, 0.6023, 0.4924], ["O", 0.7878, 0.7358, 0.5632], ["O", 0.1453, 0.8553, 0.9561], ["O", 0.5332, 0.7147, 0.5849], ["O", 0.1372, 0.0828, 0.8172], ["Sc", 0.4735, 0.0452, 0.8354], ["O", 0.9554, 0.2937, 0.566], ["O", 0.816, 0.5383, 0.7177], ["Zr", 0.2739, 0.484, 0.7983], ["O", 0.9092, 0.637, 0.7888], ["O", 0.3301, 0.344, 0.9786], ["O", 0.1665, 0.3463, 0.5229], ["O", 0.6436, 0.717, 0.7069], ["O", 0.7634, 0.7753, 0.8761], ["O", 0.8604, 0.3093, 0.7296], ["O", 0.3058, 0.7306, 0.8889], ["O", 0.9167, 0.8869, 0.9562], ["O", 0.18, 0.7562, 0.7984], ["O", 0.2953, 0.3555, 0.753], ["Sc", 0.2217, 0.2191, 0.959], ["Sc", 0.4487, 0.8583, 0.5559], ["Zr", 0.0333, 0.6896, 0.8224], ["O", 0.5326, 0.7641, 0.8346], ["Zr", 0.2477, 0.4399, 0.6952], ["Zr", 0.6738, 0.8856, 0.8382], ["O", 0.0595, 0.8557, 0.6224], ["O", 0.6635, 0.5781, 0.7691], ["O", 0.3087, 0.3231, 0.6596], ["O", 0.6509, 0.358, 0.7478], ["Sc", 0.4458, 0.8302, 0.9025], ["O", 0.4523, 0.2414, 0.5814], ["Sc", 0.1567, 0.7898, 0.5777], ["O", 0.927, 0.5528, 0.6353], ["O", 0.5517, 0.9498, 0.8806], ["O", 0.9916, 0.0919, 0.5853], ["Zr", 0.2096, 0.7466, 0.7357]]}, "structure_after_r2scan": {"lattice_angstrom": [[12.012, 0.0, 0.0], [0.0, 12.012, 0.0], [0.0, 0.0, 32.227]], "sites_fractional": [["In", 0.0013, 0.9401, 0.4787], ["In", 0.2646, 0.3009, 0.4653], ["In", 0.9906, 0.4959, 0.4645], ["In", 0.2387, 0.7287, 0.468], ["In", 0.5364, 0.0128, 0.4815], ["In", 0.7455, 0.2375, 0.4547], ["In", 0.5304, 0.5021, 0.468], ["In", 0.7427, 0.779, 0.4643], ["P", 0.1189, 0.3817, 0.4165], ["As", 0.3732, 0.1251, 0.4305], ["P", 0.1269, 0.863, 0.4203], ["As", 0.3866, 0.6222, 0.4224], ["P", 0.6234, 0.3719, 0.4154], ["As", 0.8914, 0.1026, 0.4241], ["P", 0.6161, 0.8947, 0.4194], ["As", 0.8707, 0.6367, 0.4217], ["In", 0.0001, 0.2427, 0.3746], ["In", 0.248, 0.0037, 0.377], ["In", 0.0042, 0.7476, 0.3725], ["In", 0.2508, 0.5061, 0.3738], ["In", 0.4942, 0.2422, 0.3748], ["In", 0.7507, 0.0057, 0.3735], ["In", 0.5035, 0.7526, 0.3746], ["In", 0.7485, 0.5028, 0.3737], ["P", 0.125, 0.125, 0.3261], ["As", 0.375, 0.375, 0.3261], ["P", 0.125, 0.625, 0.3261], ["As", 0.375, 0.875, 0.3261], ["P", 0.625, 0.125, 0.3261], ["As", 0.875, 0.375, 0.3261], ["P", 0.625, 0.625, 0.3261], ["As", 0.875, 0.875, 0.3261], ["In", 0.004, 0.0, 0.2795], ["In", 0.246, 0.25, 0.2795], ["In", 0.004, 0.5, 0.2795], ["In", 0.246, 0.75, 0.2795], ["In", 0.504, 0.0, 0.2795], ["In", 0.746, 0.25, 0.2795], ["In", 0.504, 0.5, 0.2795], ["In", 0.746, 0.75, 0.2795], ["P", 0.125, 0.375, 0.2329], ["As", 0.375, 0.125, 0.2329], ["P", 0.125, 0.875, 0.2329], ["As", 0.375, 0.625, 0.2329], ["P", 0.625, 0.375, 0.2329], ["As", 0.875, 0.125, 0.2329], ["P", 0.625, 0.875, 0.2329], ["As", 0.875, 0.625, 0.2329], ["In", 0.004, 0.25, 0.1864], ["In", 0.246, 0.0, 0.1864], ["In", 0.004, 0.75, 0.1864], ["In", 0.246, 0.5, 0.1864], ["In", 0.504, 0.25, 0.1864], ["In", 0.746, 0.0, 0.1864], ["In", 0.504, 0.75, 0.1864], ["In", 0.746, 0.5, 0.1864], ["P", 0.125, 0.125, 0.1398], ["As", 0.375, 0.375, 0.1398], ["P", 0.125, 0.625, 0.1398], ["As", 0.375, 0.875, 0.1398], ["P", 0.625, 0.125, 0.1398], ["As", 0.875, 0.375, 0.1398], ["P", 0.625, 0.625, 0.1398], ["As", 0.875, 0.875, 0.1398], ["In", 0.9962, 0.0084, 0.0939], ["In", 0.2496, 0.2436, 0.0932], ["In", 0.9985, 0.5084, 0.0928], ["In", 0.2553, 0.7405, 0.0924], ["In", 0.504, 0.0038, 0.0914], ["In", 0.7459, 0.2424, 0.0917], ["In", 0.5044, 0.5031, 0.0911], ["In", 0.745, 0.7501, 0.0919], ["P", 0.1308, 0.3826, 0.0509], ["As", 0.3579, 0.105, 0.0399], ["P", 0.1374, 0.8837, 0.0521], ["As", 0.3751, 0.6141, 0.0368], ["P", 0.627, 0.3767, 0.0415], ["As", 0.8477, 0.0956, 0.0438], ["P", 0.6383, 0.8867, 0.0455], ["As", 0.8693, 0.6264, 0.0401], ["In", 0.9847, 0.2503, 0.0265], ["In", 0.2546, 0.9269, 0.9864], ["In", 0.0297, 0.7508, 0.0068], ["In", 0.2259, 0.4873, 0.9895], ["In", 0.4564, 0.2803, 0.0109], ["In", 0.7345, 0.9069, 0.971], ["In", 0.5141, 0.761, 0.0027], ["In", 0.7764, 0.469, 0.9916], ["Sc", 0.095, 0.5765, 0.65], ["O", 0.7252, 0.8436, 0.7726], ["Zr", 0.8715, 0.1707, 0.6008], ["Zr", 0.1292, 0.4019, 0.872], ["O", 0.2199, 0.0427, 0.9357], ["Sc", 0.0272, 0.0052, 0.9404], ["O", 0.4937, 0.4315, 0.6098], ["O", 0.0598, 0.0199, 0.6728], ["Zr", 0.246, 0.9755, 0.5242], ["O", 0.8696, 0.8252, 0.7084], ["O", 0.9154, 0.0375, 0.7493], ["Sc", 0.9627, 0.1453, 0.7033], ["O", 0.8465, 0.8883, 0.5018], ["O", 0.3378, 0.8236, 0.5098], ["Sc", 0.6646, 0.2094, 0.8037], ["O", 0.7382, 0.0579, 0.5838], ["Sc", 0.9129, 0.6013, 0.5789], ["Sc", 0.927, 0.4042, 0.6803], ["O", 0.9678, 0.828, 0.8156], ["O", 0.0953, 0.6185, 0.586], ["O", 0.6696, 0.3535, 0.6632], ["Zr", 0.3583, 0.8691, 0.6458], ["O", 0.1595, 0.3299, 0.8133], ["O", 0.0607, 0.9505, 0.8836], ["Sc", 0.3876, 0.0954, 0.593], ["O", 0.6799, 0.1082, 0.7526], ["O", 0.6417, 0.1469, 0.4992], ["Sc", 0.2273, 0.0122, 0.7065], ["O", 0.3948, 0.3945, 0.4869], ["O", 0.3699, 0.5999, 0.8281], ["Sc", 0.6476, 0.5071, 0.7015], ["O", 0.5701, 0.4748, 0.5333], ["Zr", 0.6228, 0.732, 0.6434], ["Sc", 0.7499, 0.1058, 0.8925], ["O", 0.7191, 0.5073, 0.9331], ["Zr", 0.9439, 0.2732, 0.9268], ["O", 0.1195, 0.8523, 0.5226], ["O", 0.3675, 0.7635, 0.7511], ["O", 0.9714, 0.4015, 0.8878], ["O", 0.48, 0.9395, 0.6087], ["O", 0.2697, 0.5549, 0.6542], ["O", 0.1165, 0.8942, 0.7413], ["Zr", 0.4415, 0.2988, 0.8502], ["O", 0.6469, 0.7564, 0.9587], ["Sc", 0.7713, 0.9662, 0.7284], ["O", 0.6811, 0.037, 0.9377], ["Sc", 0.2141, 0.0235, 0.8684], ["O", 0.0603, 0.1657, 0.9753], ["Zr", 0.9129, 0.8511, 0.8782], ["O", 0.8467, 0.3692, 0.4766], ["O", 0.3115, 0.5098, 0.5647], ["O", 0.6436, 0.0616, 0.838], ["Sc", 0.1418, 0.6879, 0.9221], ["O", 0.222, 0.8395, 0.6811], ["Sc", 0.0254, 0.8502, 0.6823], ["Sc", 0.093, 0.1896, 0.5407], ["Sc", 0.3884, 0.5855, 0.6106], ["O", 0.4975, 0.6632, 0.9032], ["Sc", 0.1284, 0.0099, 0.6156], ["O", 0.1159, 0.0698, 0.4977], ["O", 0.0121, 0.6973, 0.8805], ["O", 0.4716, 0.754, 0.6691], ["O", 0.2149, 0.512, 0.9197], ["Zr", 0.4956, 0.0608, 0.7368], ["O", 0.7592, 0.3475, 0.8252], ["O", 0.226, 0.1171, 0.5671], ["O", 0.6411, 0.6479, 0.4852], ["O", 0.5468, 0.1471, 0.6232], ["Sc", 0.4866, 0.3017, 0.6533], ["Sc", 0.7962, 0.7042, 0.7433], ["Sc", 0.6672, 0.6558, 0.9066], ["O", 0.3269, 0.7391, 0.6011], ["Sc", 0.791, 0.4514, 0.7751], ["Zr", 0.685, 0.3953, 0.8815], ["O", 0.137, 0.5367, 0.8309], ["O", 0.9357, 0.2518, 0.6486], ["O", 0.8176, 0.9696, 0.8544], ["O", 0.4937, 0.1983, 0.7952], ["O", 0.2462, 0.5556, 0.7438], ["Sc", 0.6621, 0.4302, 0.607], ["O", 0.6638, 0.571, 0.6419], ["O", 0.3523, 0.1497, 0.8597], ["O", 0.457, 0.4215, 0.802], ["O", 0.7812, 0.0896, 0.6737], ["Sc", 0.8464, 0.3813, 0.5362], ["O", 0.0976, 0.431, 0.6848], ["O", 0.4006, 0.8553, 0.965], ["Sc", 0.6465, 0.0141, 0.6406], ["O", 0.501, 0.4296, 0.8904], ["O", 0.7729, 0.5079, 0.568], ["O", 0.5086, 0.9496, 0.7849], ["O", 0.6095, 0.8799, 0.5279], ["O", 0.2837, 0.0403, 0.647], ["Zr", 0.3699, 0.5512, 0.8894], ["Sc", 0.5547, 0.5794, 0.8118], ["Sc", 0.7143, 0.2325, 0.7074], ["O", 0.3077, 0.4048, 0.8603], ["O", 0.0733, 0.6859, 0.6961], ["O", 0.4715, 0.4376, 0.7012], ["O", 0.5229, 0.2076, 0.7059], ["O", 0.9737, 0.4977, 0.5321], ["O", 0.6118, 0.9464, 0.701], ["Sc", 0.3587, 0.7681, 0.8122], ["O", 0.9051, 0.3534, 0.981], ["Sc", 0.6586, 0.624, 0.5448], ["O", 0.4185, 0.013, 0.5337], ["Sc", 0.6174, 0.1744, 0.5612], ["Sc", 0.1554, 0.4996, 0.54], ["O", 0.1162, 0.1622, 0.7306], ["Zr", 0.2076, 0.1945, 0.7776], ["O", 0.5963, 0.2522, 0.8659], ["Sc", 0.525, 0.811, 0.733], ["O", 0.78, 0.276, 0.9111], ["Sc", 0.0266, 0.9638, 0.7856], ["O", 0.3317, 0.9114, 0.8529], ["O", 0.114, 0.6193, 0.979], ["O", 0.4047, 0.9472, 0.7041], ["Sc", 0.4277, 0.3912, 0.5484], ["Sc", 0.7558, 0.888, 0.558], ["O", 0.7336, 0.2862, 0.5768], ["Sc", 0.4843, 0.3315, 0.7489], ["O", 0.1311, 0.2608, 0.9075], ["O", 0.255, 0.9194, 0.5836], ["O", 0.7054, 0.8628, 0.6212], ["O", 0.3257, 0.0969, 0.7515], ["O", 0.9177, 0.1113, 0.9134], ["O", 0.6684, 0.5512, 0.8548], ["O", 0.1487, 0.5918, 0.4902], ["O", 0.7966, 0.7214, 0.5621], ["O", 0.1192, 0.8363, 0.9562], ["O", 0.5408, 0.6943, 0.5847], ["O", 0.143, 0.0682, 0.8137], ["Sc", 0.4703, 0.0307, 0.8382], ["O", 0.9461, 0.2636, 0.5562], ["O", 0.8146, 0.5041, 0.7137], ["Zr", 0.273, 0.4691, 0.7958], ["O", 0.9003, 0.6049, 0.7857], ["O", 0.3187, 0.3304, 0.975], ["O", 0.1688, 0.3323, 0.521], ["O", 0.6524, 0.7023, 0.7071], ["O", 0.7544, 0.7714, 0.8723], ["O", 0.8715, 0.2839, 0.7247], ["O", 0.2903, 0.7118, 0.8963], ["O", 0.8971, 0.8859, 0.9439], ["O", 0.1787, 0.7344, 0.7952], ["O", 0.3011, 0.3383, 0.7519], ["Sc", 0.212, 0.2024, 0.9548], ["Sc", 0.4597, 0.8388, 0.5556], ["Zr", 0.0301, 0.6678, 0.8181], ["O", 0.5332, 0.7424, 0.807], ["Zr", 0.2687, 0.4219, 0.6928], ["Zr", 0.6719, 0.8855, 0.8318], ["O", 0.0619, 0.8453, 0.619], ["O", 0.6649, 0.5595, 0.7666], ["O", 0.3231, 0.3028, 0.6573], ["O", 0.6565, 0.342, 0.7526], ["Sc", 0.4236, 0.8172, 0.9048], ["O", 0.4549, 0.2308, 0.561], ["Sc", 0.1618, 0.7744, 0.5775], ["O", 0.938, 0.5252, 0.6343], ["O", 0.5394, 0.8998, 0.8723], ["O", 0.0004, 0.0766, 0.5842], ["Zr", 0.2078, 0.7299, 0.733]]}, "definitions": "The barrier for holes is the channel's valence edge less the insulator's, and that for electrons is the insulator's conduction edge less the channel's. By our own rule, the glass's valence edge passes over one filled level for every 20 anions, which in oxides usually puts it 0.2 to 0.7 eV under the highest, and with nitrogen can put it further. Its conduction edge passes over up to as many empty levels that are spread over fewer than ten atoms.", "run_times": ["r²SCAN and HSE06 on the channel's crystal in our DFT code (8 atoms): 118 s on 16 vCPUs (AMD EPYC).", "melt, quench and vibrations of the glass with PET-MAD, 6 runs (106 atoms): 1,448 to 1,593 s each on 4 vCPUs (AMD EPYC, Intel Xeon).", "r²SCAN relaxation of the glass in our DFT code, 6 runs (106 atoms): 140 to 406 s each on 16 vCPUs (AMD EPYC, Intel Xeon).", "levels of the glass in our DFT code, once with HSE06 and twice with dielectric-dependent PBE0, 6 runs (106 atoms): 230 to 471 s each on 16 vCPUs (AMD EPYC, Intel Xeon).", "melt and quench of the insulator on the channel with PET-MAD, 10 runs (251 atoms): 441 to 1,296 s each on 16 vCPUs (AMD EPYC, Intel Xeon).", "r²SCAN relaxation of the stack in our DFT code, 10 runs (251 atoms): 242 to 664 s each on 16 vCPUs (AMD EPYC, Intel Xeon)."]}